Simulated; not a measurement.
{"formula": "Na3Zn2AuO6", "space_group": "C2/m", "property": "relaxed structure and formation energy", "method": {"name": "r²SCAN", "program": "our DFT code", "known_error": "On oxides and halides in our tests, it missed measured formation enthalpies by 0.07 eV per atom and volumes by 1% on average. Its competing phases and elements may have used any of our builds. Put on one zero, their energies agreed within 0.13 meV per atom in nine of ten, but about one magnetic run in fifty ended in another state."}, "notes": ["A learned potential took the relaxation's first steps, and DFT finished it. No distortion of lower symmetry was looked for, except any that an order of spins or orbitals brings, so the crystal may be unstable against one.", "The values with spin–orbit coupling rest on a further run, with no atom moved. All the others leave it out. In our tests on six compounds, our DFT code and VASP differed by 0.01 eV per atom on average in the coupling's effect on the formation energy.", "The hull is built from a list of measured and predicted phases of these elements, in the same method. Most of those were relaxed by a learned potential and then loosely by DFT, which in a few left the potential's cell as it was.", "In our tests the cohesive energies of 22 transition metals missed by 0.4 eV per atom on average, and a compound carries its elements' errors in proportion.", "A label such as Na1 counts that element's sites, in the structure's order.", "The formation energy is relative to bcc Na, hcp Zn, fcc Au and O₂ molecules.", "Our list of phases has no other structure of this formula, so none was compared.", "The gap of an oxide of Zn, Cd, In or tetravalent Sn in r²SCAN is often half the real one."], "structure": {"cell": {"a": 5.385, "b": 9.296, "c": 5.58, "beta": 108.96}, "sites": [["Na", "2a", 0, 0, 0], ["Na", "4g", 0, 0.3301, 0], ["Zn", "4h", 0, 0.1662, 0.5], ["Au", "2d", 0, 0.5, 0.5], ["O", "4i", 0.2516, 0, 0.705], ["O", "8j", 0.2271, 0.3411, 0.7071]], "relaxed_in": "r²SCAN", "before_relaxation": {"source": "a guess, made by putting other elements into another crystal's structure, and relaxing or resizing it with learned potentials", "space_group": "C2/m", "cell": {"a": 5.385, "b": 9.286, "c": 5.6, "beta": 108.95}, "sites": [["Na", "2a", 0, 0, 0], ["Na", "4g", 0, 0.3309, 0], ["Zn", "4h", 0, 0.1662, 0.5], ["Au", "2d", 0, 0.5, 0.5], ["O", "4i", 0.2513, 0, 0.7061], ["O", "8j", 0.2278, 0.3408, 0.7088]]}}, "values": {"formation_energy_eV_per_atom": -1.289, "energy_above_hull_meV_per_atom": 0, "cohesive_energy_eV_per_atom": 3.51, "band_gap_eV": 1.96, "gap_is_direct": false, "least_direct_gap_eV": 2.05, "density_g_per_cm3": 6.19, "volume_Å3_per_atom": 11.01, "magnetic_order": "none", "formation_energy_with_spin_orbit_eV_per_atom": -1.306, "band_gap_with_spin_orbit_eV": 2.01, "least_direct_gap_with_spin_orbit_eV": 2.09, "dimensions_of_bonding": 3, "is_polar": false, "nearest_neighbours_Å": {"Au–O": 2.02, "Zn–O": 2.13, "Na–O": 2.34}, "neighbours": {"Na1": "6 O (4 at 2.34 and 2 at 2.45 Å) [NaO₆ octahedron, angles 78 to 102°]", "Na2": "6 O (2 at 2.34, 2 at 2.36 and 2 at 2.41 Å) [NaO₆ octahedron, angles 78 to 99°]", "Zn": "6 O (4 at 2.13 and 2 at 2.15 Å) [ZnO₆ octahedron, angles 81 to 97°]", "Au": "6 O at 2.02 Å [AuO₆ octahedron, angles 86 to 94°]", "O1": "1 Au at 2.02 Å, 2 Zn at 2.13 Å and 3 Na (2 at 2.36 and 1 at 2.45 Å)", "O2": "1 Au at 2.02 Å, 2 Zn at 2.13 and 2.15 Å and 3 Na (2 at 2.34 and 1 at 2.41 Å)"}, "shortest_distances_of_other_pairs_Å": {"Na–Na": 3.07, "Zn–Zn": 3.09, "Zn–Au": 3.1, "Na–Zn": 3.18, "Na–Au": 3.19}, "lowest_mixture_of_other_formulas": [{"formula": "Na3AuO3", "space_group": "P4_2/mnm", "share_of_atoms": 0.389, "formation_energy_eV_per_atom": -1.205, "structure_is_from": "the Materials Project"}, {"formula": "ZnO", "space_group": "P6_3mc", "share_of_atoms": 0.333, "formation_energy_eV_per_atom": -1.636, "structure_is_from": "the Materials Project"}, {"formula": "NaO2", "space_group": "Pnnm", "share_of_atoms": 0.167, "formation_energy_eV_per_atom": -0.856, "structure_is_from": "the Materials Project"}, {"formula": "NaAuO2", "space_group": "P2_1/c", "share_of_atoms": 0.111, "formation_energy_eV_per_atom": -0.905, "structure_is_by_analogy": true}], "energy_above_that_mixture_meV_per_atom": -32}, "notes_on_the_results": {"notes": ["Through its 6 O, each Na shares edges with 6 Na, 4 Zn and 2 Au, and corners with 4 Zn and 2 Au. Through its 6 O, Zn shares edges with 6 Na, 3 Zn and 3 Au, and corners with 6 Na. Through its 6 O, Au shares edges with 6 Na and 6 Zn, and corners with 6 Na.", "The relaxed crystal is itself among the listed phases, one built by analogy with a form of Na₃Cd₂AuO₆.", "No moments survive from a start with parallel spins.", "The band gap is indirect, from the zone-boundary point k = (0.5, 0.5, −0.5) to the zone-boundary point k = (0, 1, 0.5). The least direct gap lies at the zone-boundary point k = (0.5, 0.5, −0.5). Here k is in the reciprocal axes of the conventional cell."]}, "run_times": {"relaxation_and_ground_state": ["The learned potential PET-MAD, first guess at the structure, which DFT may not use (12 atoms): 10 s on 4 vCPUs (AMD EPYC).", "Our DFT code, r²SCAN single point, 3 runs (12 atoms): from 7 s (45 k-points) to 22 s (288 k-points) on 4 vCPUs (Intel Xeon), summing to 39 s.", "Our DFT code, r²SCAN relaxation (12 atoms, 84 k-points, 6 steps): 21 s on 4 vCPUs (Intel Xeon).", "Our DFT code, r²SCAN single point with band energies (12 atoms, 84 k-points, bands at 152 k-points): 8 s on 16 vCPUs (Intel Xeon).", "Our DFT code, r²SCAN single point with band energies (12 atoms, 84 k-points, bands at 24 k-points): 10 s on 4 vCPUs (Intel Xeon).", "Our DFT code, r²SCAN+SOC single point with band energies (12 atoms, 45 k-points, bands at 11 k-points): 9 s on 16 vCPUs (Intel Xeon).", "Together these used 9.9 vCPU-minutes."]}}